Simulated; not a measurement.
{"formula": "NbVCrRu", "space_group": "P4mm", "property": "relaxed structure and formation energy", "method": {"name": "r²SCAN", "program": "dft", "known_error": "On magnetic metals in our tests, it missed measured formation enthalpies by 0.08 eV per atom and volumes by 2% on average. Its competing phases and elements may have used any of our builds. Put on one zero, their energies agreed within 0.13 meV per atom in nine of ten, but about one magnetic run in fifty ended in another state."}, "notes": ["A learned potential took the relaxation's first steps, and DFT finished it. No distortion of lower symmetry was looked for, except any that an order of spins or orbitals brings, so the crystal may be unstable against one.", "The hull is built from a list of measured and predicted phases of these elements, in the same method. Most of those were relaxed by a learned potential and then loosely by DFT, which in a few left the potential's cell as it was.", "In our tests the cohesive energies of 22 transition metals missed by 0.4 eV per atom on average, and a compound carries its elements' errors in proportion.", "The states at the Fermi level are averaged over about 0.1 eV.", "Our list of phases has no other structure of this formula, so none was compared.", "r²SCAN puts the magnetic metals Cr, Fe and Co too low in energy beside many of their compounds, so one that has been made can seem unstable, most of all where that element is among its competing phases. In our tests, the formation energies of CoSb, Co₂P, Zr₂Co, HfCo₂, FeGe, FeSi and Cr₃Si lay about 0.1 to 0.2 eV per atom above measured ones, but those of Pt's alloys with Cr or Fe (CrPt₃, FePt, FePt₃ and Fe₃Pt) lay about as far below."], "caution": "Some of these results are doubtful; see the notes after them.", "structure": {"cell": {"a": 3.033, "c": 6.121}, "sites": [["Nb", "1a", 0, 0, 0], ["V", "1a", 0, 0, 0.4812], ["Cr", "1b", 0.5, 0.5, 0.2548], ["Ru", "1b", 0.5, 0.5, 0.7302]], "relaxed_in": "r²SCAN", "before_relaxation": {"source": "a calculated one from the Alexandria database", "space_group": "P4mm", "cell": {"a": 3.041, "c": 6.169}, "sites": [["Nb", "1a", 0, 0, 0], ["V", "1a", 0, 0, 0.4769], ["Cr", "1b", 0.5, 0.5, 0.2535], ["Ru", "1b", 0.5, 0.5, 0.725]]}}, "values": {"formation_energy_eV_per_atom": -0.166, "energy_above_hull_meV_per_atom": 78, "cohesive_energy_eV_per_atom": 5.39, "band_gap_eV": 0.0, "states_at_fermi_level_per_eV_per_atom": 0.55, "unenhanced_sommerfeld_coefficient_mJ_per_K2_per_mol_of_atoms": 1.29, "density_g_per_cm3": 8.76, "volume_Å3_per_atom": 14.07, "magnetic_order": "ferrimagnetic", "kind_of_order_is_decided_in_this_method": false, "net_moment_μB_per_formula_unit": 0.05, "dimensions_of_bonding": 3, "is_polar": true, "nearest_neighbours_Å": {"V–Cr": 2.55, "V–Ru": 2.63, "Nb–Cr": 2.65}, "neighbours": {"Nb": "4 Cr at 2.65 Å, 4 Ru at 2.71 Å, 2 V at 2.95 and 3.18 Å and 4 Nb at 3.03 Å", "V": "4 Cr at 2.55 Å, 4 Ru at 2.63 Å, 2 Nb at 2.95 and 3.18 Å and 4 V at 3.03 Å", "Cr": "4 V at 2.55 Å, 4 Nb at 2.65 Å, 1 Ru at 2.91 Å and 4 Cr at 3.03 Å", "Ru": "4 V at 2.63 Å, 4 Nb at 2.71 Å, 1 Cr at 2.91 Å and 4 Ru at 3.03 Å"}, "lowest_mixture_of_other_formulas": [{"formula": "Nb2Ru", "space_group": "P-3m1", "share_of_atoms": 0.375, "formation_energy_eV_per_atom": -0.275, "structure_is_from": "OQMD"}, {"formula": "V2Ru", "space_group": "I4/mmm", "share_of_atoms": 0.375, "formation_energy_eV_per_atom": -0.374, "structure_is_from": "OQMD"}, {"formula": "Cr", "share_of_atoms": 0.25}], "energy_above_that_mixture_meV_per_atom": 78}, "notes_on_the_results": {"notes": ["Another order lies about as low in the rougher runs, and the net moment is small, so the kind of order isn't decided.", "The formation energy is relative to bcc Nb, bcc V, antiferromagnetic bcc Cr and hcp Ru.", "DFT often gives a metal weak moments that the real one lacks, so this one's may not be real."]}, "run_times": {"relaxation_and_ground_state": ["The learned potential PET-OMat, first guess at the structure, which DFT may not use (4 atoms): 9 s on 4 vCPUs (AMD EPYC).", "r²SCAN single point, 4 runs (spin-polarised): from 27 s (4 atoms, 486 k-points, light settings) to 1.9 min (8 atoms, 243 k-points, light settings) on 4 vCPUs (Intel Xeon), summing to 3.5 min.", "r²SCAN relaxation, 3 runs (4 atoms): from 9 s (648 k-points, 6 steps) to 49 s (648 k-points, spin-polarised, 7 steps) on 4 vCPUs (Intel Xeon), summing to 92 s.", "r²SCAN relaxation, 3 runs (4 atoms, 3,872 k-points): from 9 s (5 steps) to 78 s (spin-polarised, 7 steps) on 16 vCPUs, summing to 2.0 min.", "r²SCAN single point, 14 runs (light settings): from 8 s (4 atoms, 512 k-points) to 42 s (8 atoms, 256 k-points, spin-polarised) on 4 vCPUs (Intel Xeon), summing to 5.8 min.", "r²SCAN single point (16 atoms, 144 k-points, spin-polarised, light settings): 13 s on 16 vCPUs (AMD EPYC).", "r²SCAN single point with band energies (4 atoms, 3,872 k-points, bands at 337 k-points, spin-polarised): 12 s on 16 vCPUs (AMD EPYC).", "Together these used 82 vCPU-minutes."]}}